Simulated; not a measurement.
{"formula": "KAgPuCl5", "space_group": "C2/c", "property": "magnetic ordering temperature, exchange couplings and magnons", "method": {"name": "r²SCAN+U (U = 1 eV on Pu) fit to collinear orders' energies, with a classical Monte Carlo", "program": "The DFT code and UppASD 6.0.2", "known_error": "Our tests had too few crystals with such spins to give its error."}, "notes": ["These values belong to the calculated collinear order, which may well not be the real one, and another order would have others.", "The couplings are from the energies of collinear orders, with the relaxed crystal held. 14 runs were made, in cells of up to 32 atoms. The k-meshes have 12 to 27 points.", "The Curie–Weiss temperature is much rougher than an ordering temperature, and can have the wrong sign where couplings compete.", "With the same couplings, quantum spins S would have mean-field and Curie–Weiss temperatures (S + 1)/S times as large as these classical ones.", "With a U the couplings and magnons may still be too strong. Classical spins order too low, which can hide that in the temperature.", "The remaining notes are on the crystal's structure and ground state.", "With spin–orbit coupling a gap in r²SCAN+U is usually too narrow, so it needn't be nearer the real one than the gap without.", "r²SCAN+U can choose the wrong magnetic order, or give one to a crystal that really has none."], "caution": "Some of these results are doubtful; see the notes after them.", "values": {"curie_temperature_K": null}, "structure": {"cell": {"a": 8.783, "b": 12.278, "c": 10.072, "beta": 111.48}, "sites": [["K", "4e", 0, 0.3566, 0.25], ["Ag", "4e", 0, 0.6825, 0.25], ["Pu", "4a", 0, 0, 0], ["Cl", "4e", 0, 0.0944, 0.25], ["Cl", "8f", 0.1272, 0.1958, 0.6113], ["Cl", "8f", 0.1852, 0.4419, 0.9527]], "relaxed_in": "r²SCAN+U (U = 1 eV on Pu)", "starting_structure": "a calculated one from the Alexandria database"}, "ground_state": {"method": "r²SCAN+U", "program": "dft", "energy_above_hull_meV_per_atom": 53, "magnetic_order": "ferromagnetic", "kind_of_order_is_decided_in_this_method": false}, "notes_on_the_results": {"notes": ["Because of the f moments of Pu, none of the figures below is given as a value.", "They are fitted to E = −Σ J e·e over pairs of unit vectors, so a positive J favours parallel spins. There are 6 couplings, out to 8.8 Å, which take in those of longer bonds. Of the couplings, 2 are too small to tell from none, and taken as none. The fit misses the energies by 0.00 meV per spin, where those energies span 1.8 meV per spin. The spins are Pu 5.0 μB, by the orders' net moments. Spin–orbit coupling is left out, and the functional describes the f moments of Pu badly, so what follows may be far from the truth.", "The chief couplings in meV, each with the first atom's number of such neighbours: Pu–Pu +0.87 (2 at 5.04 Å), +0.01 (2 at 7.55 Å), +0.01 (2 at 8.37 Å), +0.01 (2 at 8.78 Å).", "All of one atom's couplings add up to: Pu +1.79 meV.", "In the model this order is stable against every small turn, so no spiral, canting or other order lies lower.", "In a classical Monte Carlo (UppASD) it orders at 1.7 K, against 6.9 K in mean field. In one direction its order has next to no stiffness, since its layers or chains are hardly coupled or since couplings cancel, and a lone layer or chain of such spins never quite orders. So the Monte Carlo's figure is only an estimate: the temperature at which the order spreads across the finite sample that was simulated, or across one of its layers. Whether and where the real crystal orders would depend on its anisotropy and on quantum fluctuations, which are left out. The Curie–Weiss temperature is +6.9 K for these classical spins.", "Magnons, by UppASD's linear spin-wave theory without anisotropy: their band is 1.4 meV wide, and the stiffness D of ħω = Dq² is 0.92 meV Å², the geometric mean of three principal values that run from 0.15 to 8.8. That is an exchange stiffness A of 0.01 pJ/m.", "The remaining notes are on the crystal's structure and ground state.", "The ground state's moments on plutonium are the spins alone, without the orbital moments that spin–orbit coupling brings. The real moments on plutonium, and their order, may be quite different, or they may vanish.", "The magnetic order is undecided, since the lowest states are too close to rank with confidence."]}, "run_times": {"this_property": ["r²SCAN+U single point, 13 runs (spin-polarised): from 52 s (16 atoms, 3×3×3 k-mesh) to 3.0 min (32 atoms, 12 k-points) on 16 vCPUs (Intel Xeon), summing to 18 min.", "r²SCAN+U single point (16 atoms, 3×3×3 k-mesh, spin-polarised): 2.4 min on 4 vCPUs (Intel Xeon).", "UppASD, classical Heisenberg Monte Carlo temperature scan with the model's ground state and spin waves (2 spins and 8 couplings per cell, supercells of some thousands of spins): 23 s on 16 vCPUs (AMD EPYC).", "Together these used 5.1 vCPU-hours."]}}